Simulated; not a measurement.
{"formula": "Rb2Pt(IO3)6", "space_group": "R-3", "property": "electric field gradients and quadrupole couplings", "method": {"name": "r²SCAN", "program": "dft", "known_error": "In our tests on 74 crystals, 83 quadrupole couplings of various elements lay typically 10% from the measured ones, and within 25% four times in five, though small ones can be far off."}, "notes": ["The gradients are for atoms at rest. Vzz is the tensor's principal value of largest size. A coupling is the size of eQVzz/h, for the isotope's tabulated quadrupole moment Q (Stone, IAEA, INDC(NDS)-0833, 2021). A site's number counts its element's sites in the structure's order.", "Spin–orbit coupling is left out, which can move the gradients at and beside Pt and I. In our tests it moved some heavy elements' by next to nothing, and Bi's in Bi₂Se₃ by over half.", "The remaining notes are on the crystal's structure and ground state.", "In our tests on compounds of Rh, Ir, Pd, Pt or Au with oxygen or a halogen, the gap in r²SCAN was typically 30 to 50% narrower than HSE06's, which may itself be too wide.", "With spin–orbit coupling a gap in r²SCAN is usually too narrow, so it needn't be nearer the real one than the gap without."], "caution": "Some of these results are doubtful; see the notes after them.", "values": {"sites": {"Rb": {"Vzz_1e21_V_per_m2": 3.61, "asymmetry": 0.0, "isotope": "87Rb", "quadrupole_coupling_size_MHz": 11.7, "highest_NQR_line_MHz": 5.83}, "Pt": {"Vzz_1e21_V_per_m2": null}, "I": {"Vzz_1e21_V_per_m2": -54.7, "asymmetry": 0.32, "Vzz_axis": "at 54° to its shortest bond (to O)", "isotope": "127I", "quadrupole_coupling_size_MHz": 910, "highest_NQR_line_MHz": 268}, "O1": {"Vzz_1e21_V_per_m2": 13.9, "asymmetry": 0.04, "isotope": "17O", "quadrupole_coupling_size_MHz": 8.62, "highest_NQR_line_MHz": 2.59}, "O2": {"Vzz_1e21_V_per_m2": 15.5, "asymmetry": 0.17, "isotope": "17O", "quadrupole_coupling_size_MHz": 9.61, "highest_NQR_line_MHz": 2.87}, "O3": {"Vzz_1e21_V_per_m2": 14.5, "asymmetry": 0.83, "isotope": "17O", "quadrupole_coupling_size_MHz": 8.94, "highest_NQR_line_MHz": 2.43}}}, "structure": {"cell": {"a": 11.43, "c": 11.498}, "sites": [["Rb", "6c", 0, 0, 0.3326], ["Pt", "3a", 0, 0, 0], ["I", "18f", 0.0226, 0.4125, 0.7744], ["O", "18f", 0.0467, 0.5711, 0.3617], ["O", "18f", 0.0624, 0.5361, 0.1234], ["O", "18f", 0.0757, 0.9162, 0.1072]], "relaxed_in": "r²SCAN", "starting_structure": "a calculated one from the Materials Cloud three-dimensional crystals database, as copied in the data set Massive Atomic Diversity"}, "ground_state": {"method": "r²SCAN", "program": "dft", "energy_above_hull_meV_per_atom": 0, "magnetic_order": "none"}, "notes_on_the_results": {"notes": ["In 10²¹ V/m², Vzz comes out as −3.27 (asymmetry 0.00) at Pt. That isn't given as a value, since it's what is left of large parts that cancel, on which our codes have disagreed.", "By Löwdin's projections, I's p orbital along the axis of Vzz holds 1.14 electrons, and the two across it 0.85 each on average. These counts move charge from anions to cations, so they compare only between sites with like neighbours, and to about 0.03 electron. In our tests such counts followed large changes of a gradient, but not always those of about 10%.", "Where the asymmetry is near 1, Vzz's sign and axis say little."]}, "run_times": {"this_property": ["r²SCAN single point with electric field gradients (27 atoms, 100 k-points): 11 s on 16 vCPUs (AMD EPYC).", "r²SCAN single point (27 atoms, 100 k-points): 16 s on 16 vCPUs (AMD EPYC).", "Together these used 7.2 vCPU-minutes."]}}